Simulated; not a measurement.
{"material": "amorphous P₀.₉Si₀.₁O₂.₄₅ on Si", "family": "amorphous insulators on silicon, germanium and other cubic channels", "design": {"channel": "Si", "host": "P", "guest": "Si", "share": 0.1, "nitrogen": 0}, "what": "band alignment of amorphous P₀.₉Si₀.₁O₂.₄₅ and Si(001), as the mean of 10 stacks", "method": "A stack is periodic, with two abrupt interfaces on Si(001), and has no native oxide, interlayer, hydrogen or fixed charge. The insulator has just enough extra anions to take the electrons of the faces' cut bonds. The insulator was melted and quenched between the faces by the learned potential PET-MAD, with every mass set to 25 u, under restraints that keep the channel whole, its back bonds free of anions, the anions apart and the film unpolarised. Then r²SCAN relaxed it for up to about eight steps at one k-point, with the channel's inner planes held, and lined up the two sides by the potentials at their atoms. The insulator's edges are medians over 6 cells of the glass alone, which PET-MAD quenched and r²SCAN relaxed. They are from PBE0 with 1/ε∞ of exact exchange, in one snapshot of PET-MAD's zero-point and 300 K vibrations. The channel's edges are HSE06's at r²SCAN's lattice, with the valence edge raised as spin–orbit coupling raises r²SCAN's. The code is our DFT code, but for the channel's lattice and spin–orbit shift and the glass's ε∞, which are VASP's. The optical permittivity is from r²SCAN in VASP.", "check_against_measurements": {"summary": "This method failed its check, against internal photoemission from one group on 12 channels and photoemission from seven groups on silicon. Between channels, a change in the insulator's conduction edge over the channel's valence edge was 0.68 eV off (root mean square), where 0.5 was allowed and predicting no change gives 0.70. A change of insulator was 0.69 eV off for electrons, against 0.64, and 0.87 for holes, against 0.92. Without silica, both were about twice as far off as predicting no change. Against internal photoemission, the conduction edges of insulators other than silica lay 0.5 eV too low on silicon, on average, and 0.5 eV too high on germanium. Barriers for holes were 0.7 eV too high on average, and Al₂O₃'s and HfO₂'s on silicon 0.9 to 2.3 eV too high. Nine of the alloy channels weren't compared, SiGe among them. The channel's gap, which the barrier for electrons subtracts, is unchecked, as are the density, the permittivity and the bonds.", "properties": {}}, "caveats": ["The potential feels no long-range field, and it sets where the ions near the interface end up, and so the interface's dipole. Melting eight pairs again in r²SCAN moved their mean barriers by up to 0.7 eV, and the standard errors leave that out.", "A stack has a gap if r²SCAN gives it over 0.3 eV at its one k-point. The others are averaged in, and the mean is unsound if they are the majority.", "By our own rule, a cell is partly crystallised if its cations' strongest Bragg peak is over half a perfect crystal's. Glassy ones have 0.15 to 0.4 of it, and some lie between.", "The hybrid's gaps of these glasses can miss those of real films by about 2 eV either way. Silica's is 9.9 eV against a measured 8.9 (Afanas'ev and Stesmans, 2000)."], "percent_of_stacks_with_a_gap": 30.0, "channel_gap_ev": 1.117, "values": {"electron_barrier_ev": null, "hole_barrier_ev": null, "insulator_gap_ev": 9.252, "density_g_cm3": 1.962, "optical_permittivity": 2.0}, "standard_errors_of_sampling": {"electron_barrier_ev": 0.327, "hole_barrier_ev": 0.317, "insulator_gap_ev": 0.191, "density_g_cm3": 0.035, "optical_permittivity": 0.02}, "standard_deviation_between_stacks_ev": 0.945, "with_the_glass_edges_from": {"r2scan": {"electron_barrier_ev": null, "hole_barrier_ev": null}, "hse06": {"electron_barrier_ev": null, "hole_barrier_ev": null}, "dielectric_dependent_pbe0_at_rest": {"electron_barrier_ev": null, "hole_barrier_ev": null}}, "partly_crystallised_but_counted_with_the_rest": {"stacks": "0 of 10", "cells_of_the_glass": "0 of 6"}, "definitions": "The barrier for holes is the channel's valence edge less the insulator's, and that for electrons is the insulator's conduction edge less the channel's. By our own rule, the glass's valence edge passes over one filled level for every 20 anions, which in oxides usually puts it 0.2 to 0.7 eV under the highest, and with nitrogen can put it further. Its conduction edge passes over up to as many empty levels that are spread over fewer than ten atoms.", "notes_on_the_results": {"why_null": "Most of this design's stacks have no gap, so charge can cross their interfaces and pin the line-up. The mean barriers are left null, as are those of each stack with no gap."}, "run_times": ["r²SCAN and HSE06 on the channel's crystal in our DFT code (8 atoms): 26 s on 16 vCPUs (Intel Xeon).", "melt, quench and vibrations of the glass with PET-MAD, 6 runs (107 atoms): 1,215 to 2,774 s each on 4 vCPUs (AMD EPYC, Intel Xeon).", "r²SCAN relaxation of the glass in our DFT code, 6 runs (107 atoms): 667 to 1,378 s each on 16 vCPUs (AMD EPYC, Intel Xeon).", "levels of the glass in our DFT code, once with HSE06 and twice with dielectric-dependent PBE0, 6 runs (107 atoms): 243 to 469 s each on 16 vCPUs (AMD EPYC, Intel Xeon).", "melt and quench of the insulator on the channel with PET-MAD, 10 runs (228 atoms): 528 to 1,552 s each on 16 vCPUs (AMD EPYC, Intel Xeon).", "r²SCAN relaxation of the stack in our DFT code, 10 runs (228 atoms): 185 to 656 s each on 16 vCPUs (AMD EPYC, Intel Xeon)."]}